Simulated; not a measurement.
{"material": "amorphous SiO₂/largely crystalline HfO₂ with an oxide layer of 75% Al and 25% Li", "family": "dipole layers between amorphous silica and largely crystalline hafnia", "design": {"dopant": "Al", "codopant": "Li", "share": 25}, "added_cations_1e14_per_cm2": {"Al": 5.44, "Li": 1.81}, "method": "Learned potentials made this structure. NEP89 quenched the two films, and PET-MAD relaxed them, and then, with every mass set to 25 u, melted the middle of the stack at 5000 K, held it at 3200 K for 4.5 ps, cooled it to 1400 K in 9 ps and then to 100 K, and relaxed it. r²SCAN at 500 eV (PAW, Γ point, dipole correction) then relaxed it for up to 12 steps, towards 0.12 eV/Å. Atoms tagged 0 stayed where the potentials put them, and those tagged 2 moved as one body. The undoped stacks' and crystalline oxides' values were calculated beforehand in the DFT code, with the same PAW files. A threshold shift is the vacuum step of a blank, which is the same stack with a layer of HfO₂, less this stack's.", "check_against_measurements": "This method missed its check: for six elements, differences between mean shifts were 0.32 V off, where 0.25 was allowed and predicting no change gives 0.44. That supports a large change's direction, and not its size. The other quantities are unchecked. Measured with Al alone, in other stacks: +40 mV for each 10¹⁴/cm² (Suarez-Segovia et al., IEEE Electron Device Letters), and +0.12 V for 0.56 nm of its oxide (Zheng et al., IEEE Transactions on Electron Devices, 2022). No measured shift was compared for Li.", "limits": "There is no silicon channel, gate metal or fixed charge, and the layer was put at the interface by hand. The potentials have no explicit long-range electrostatics. PET-MAD's energies favour large dipoles more than r²SCAN's do, so it probably exaggerates differences between layers. The slab's free faces can set its gap. The melt's height is fixed by an assumed volume for each oxide, which the added thickness mostly repeats.", "note": "This is one small glass. Its step scatters from glass to glass by 0.6 to 1.2 V, depending on the layer, so only the mean of many is a prediction. A state's shares are as the DFT code divides it among the atoms, and another division would give other shares.", "zero_of_the_shifts": "The blank only adds HfO₂ to HfO₂, which should shift nothing, yet its vacuum step lies 0.26 ± 0.05 V from that of the stack with no layer, for an unknown cause. So the zero of these shifts is unsure by about that much, and those from the blank were mostly more negative than the measured ones.", "threshold_shift_of_all_cells_V": {"mean": -0.305, "standard_error": 0.081, "cells": 128, "mean_from_the_stack_with_no_layer": -0.041}, "r2SCAN": {"vacuum_step_hafnia_less_silica_eV": -2.681, "slab_gap_eV": 2.006, "highest_filled_state_shares": {"O": 0.94, "Si": 0.04, "Hf": 0.0, "Al": 0.0, "Li": 0.03}, "lowest_empty_state_shares": {"O": 0.42, "Si": 0.0, "Hf": 0.58, "Al": 0.0, "Li": 0.0}, "threshold_shift_V": 0.757, "largest_force_left_eV_per_angstrom": 0.106, "dopants": {"Al": {"effective_coordination_number": 3.93, "oxygen_bond_angstrom": 1.766, "share_of_its_oxygens_on_Si": 0.41, "share_of_its_oxygens_on_Hf": 0.73}, "Li": {"effective_coordination_number": 2.55, "oxygen_bond_angstrom": 1.881, "share_of_its_oxygens_on_Si": 1.0, "share_of_its_oxygens_on_Hf": 0.0}}, "Si_O_Si_bridges": 43, "oxygens_on_one_Si": 10, "O_O_bonds": 0}, "structure_from_the_learned_potentials": {"cell_angstrom": [10.5, 10.5, 28.0], "elements": "O O O O O Si O Si O O O O Si O Si O Si O Si O O O O Si O Si Si Si O Si O O O Si O Si Si O Si Si O O Si O O Si O Si O O O O O O O Si Si O O O O Si O O O O O O Si O O Si O O O O Hf O Hf Hf Hf Hf O O O O O O O Hf O O O O O O Hf O Hf Hf O O O O O O Hf O O O O Hf O Hf O O O Hf O Hf O O O O Hf O O O O O Hf Hf Hf O O Hf Hf O O Hf O Hf Hf Hf Al O Al Li Li O O O Al O O O O Al O Al Al O", "tags": "111010001010100110011111111010010001111111010010001100111010000001000010112111222221212221211121221211112122112121212222221122122212111112112112111111111111111111", "positions_angstrom": [[10.264, 9.543, 13.844], [2.619, 7.378, 9.526], [4.832, 7.481, 13.785], [7.817, 4.798, 7.92], [0.196, 3.948, 12.097], [1.522, 1.25, 6.17], [5.402, 3.393, 7.664], [4.64, 0.647, 6.301], [5.731, 2.468, 12.447], [2.52, 8.545, 5.35], [3.995, 4.847, 9.657], [1.077, 5.396, 6.65], [3.026, 10.221, 11.252], [9.558, 6.74, 7.882], [8.636, 4.002, 6.764], [8.02, 9.268, 10.079], [3.067, 6.046, 10.29], [3.071, 0.876, 6.056], [10.462, 2.067, 8.523], [7.296, 0.869, 13.904], [3.95, 9.043, 11.794], [7.702, 6.718, 9.802], [3.175, 3.024, 13.122], [0.385, 4.296, 10.526], [8.345, 2.925, 12.654], [0.249, 0.149, 12.729], [4.265, 1.847, 12.736], [1.106, 8.886, 6.067], [6.174, 5.617, 15.029], [4.436, 5.568, 5.668], [0.708, 10.421, 5.607], [0.652, 2.912, 9.736], [4.964, 9.688, 5.667], [10.241, 6.297, 6.462], [1.336, 2.779, 5.564], [7.195, 1.78, 12.595], [4.759, 7.711, 12.198], [7.415, 1.056, 11.116], [3.286, 3.586, 14.698], [8.63, 0.235, 10.389], [3.86, 6.444, 11.645], [9.646, 5.042, 9.86], [2.011, 4.146, 6.196], [9.322, 1.049, 9.152], [1.316, 8.785, 7.694], [4.153, 4.334, 8.148], [2.166, 7.796, 14.584], [5.995, 3.208, 6.139], [0.04, 7.7, 5.684], [4.352, 5.691, 7.289], [1.711, 5.236, 10.718], [9.798, 0.006, 11.464], [7.597, 3.036, 6.033], [9.241, 5.176, 5.795], [2.702, 9.981, 9.675], [9.854, 3.066, 13.183], [7.71, 7.892, 10.929], [9.753, 3.099, 7.505], [8.758, 7.694, 12.139], [5.626, 4.54, 5.274], [3.855, 8.33, 7.589], [4.02, 8.399, 5.959], [4.667, 7.1, 5.223], [5.421, 1.825, 5.535], [1.115, 1.322, 7.715], [3.845, 1.142, 11.291], [2.792, 3.655, 7.55], [5.012, 0.698, 7.885], [2.661, 8.774, 8.611], [3.067, 4.83, 5.154], [2.957, 5.152, 14.455], [8.626, 5.834, 8.85], [7.824, 8.342, 16.89], [2.132, 2.93, 18.602], [2.244, 2.048, 22.844], [2.194, 10.449, 15.539], [4.175, 9.96, 18.691], [4.247, 0.748, 13.872], [7.494, 8.446, 22.417], [2.242, 5.859, 21.322], [0.493, 8.447, 22.42], [0.494, 3.195, 22.419], [7.494, 6.972, 21.029], [0.454, 10.194, 17.276], [0.493, 9.697, 20.835], [9.734, 7.448, 15.212], [0.494, 1.724, 21.03], [5.745, 7.3, 22.843], [0.494, 4.447, 20.837], [6.308, 7.45, 15.676], [9.241, 9.74, 22.791], [7.452, 6.021, 17.187], [0.108, 2.448, 17.153], [0.08, 5.011, 17.043], [9.242, 2.048, 22.843], [8.764, 0.477, 19.14], [3.994, 8.445, 22.42], [7.492, 1.723, 21.029], [3.912, 3.811, 18.889], [5.743, 5.859, 21.321], [4.49, 4.787, 17.275], [2.069, 2.987, 15.632], [5.655, 5.779, 19.288], [7.432, 8.708, 14.415], [2.243, 7.299, 22.846], [9.362, 8.289, 18.879], [5.742, 0.61, 21.319], [9.243, 7.298, 22.845], [5.523, 8.432, 18.496], [2.685, 5.604, 19.141], [3.991, 4.445, 20.838], [0.83, 9.015, 18.794], [7.493, 9.696, 20.833], [0.888, 8.793, 15.548], [3.991, 9.695, 20.836], [2.183, 0.284, 19.132], [2.241, 9.74, 22.794], [2.243, 0.61, 21.32], [0.494, 6.973, 21.03], [9.243, 0.611, 21.318], [5.743, 2.05, 22.844], [5.743, 4.491, 22.796], [5.95, 0.399, 19.197], [9.261, 5.605, 19.138], [7.493, 3.195, 22.42], [3.994, 1.723, 21.03], [0.106, 1.627, 13.35], [3.993, 6.972, 21.033], [7.491, 4.446, 20.836], [2.24, 4.49, 22.796], [7.328, 4.7, 18.658], [9.244, 5.86, 21.321], [7.599, 9.376, 18.589], [0.784, 7.664, 17.264], [8.767, 3.137, 18.918], [1.769, 1.257, 17.227], [4.148, 6.792, 18.281], [9.243, 4.489, 22.793], [2.853, 8.369, 18.642], [7.319, 1.807, 18.312], [5.744, 9.741, 22.793], [0.104, 3.891, 18.721], [9.337, 6.888, 17.271], [3.993, 3.195, 22.421], [3.525, 6.779, 14.772], [9.968, 3.868, 14.538], [8.982, 8.21, 13.786], [2.129, 4.696, 12.649], [5.17, 1.144, 9.532], [4.306, 7.177, 16.325], [4.721, 3.146, 15.218], [5.816, 3.061, 19.103], [6.961, 10.274, 15.227], [7.049, 3.413, 16.97], [7.376, 0.395, 16.879], [1.74, 10.347, 12.21], [5.381, 9.559, 15.657], [3.968, 0.079, 15.437], [3.878, 0.784, 17.156], [0.418, 3.686, 15.922], [5.787, 4.259, 16.042], [6.197, 7.853, 11.507]]}, "structure_after_r2SCAN": {"cell_angstrom": [10.5, 10.5, 28.0], "elements": "O O O O O Si O Si O O O O Si O Si O Si O Si O O O O Si O Si Si Si O Si O O O Si O Si Si O Si Si O O Si O O Si O Si O O O O O O O Si Si O O O O Si O O O O O O Si O O Si O O O O Hf O Hf Hf Hf Hf O O O O O O O Hf O O O O O O Hf O Hf Hf O O O O O O Hf O O O O Hf O Hf O O O Hf O Hf O O O O Hf O O O O O Hf Hf Hf O O Hf Hf O O Hf O Hf Hf Hf Al O Al Li Li O O O Al O O O O Al O Al Al O", "tags": "111010001010100110011111111010010001111111010010001100111010000001000010112111222221212221211121221211112122112121212222221122122212111112112112111111111111111111", "positions_angstrom": [[10.281, 9.616, 13.755], [2.621, 7.393, 9.522], [4.859, 7.603, 13.715], [7.817, 4.798, 7.92], [0.237, 4.024, 12.093], [1.522, 1.25, 6.17], [5.402, 3.393, 7.664], [4.64, 0.647, 6.301], [5.745, 2.583, 12.324], [2.52, 8.545, 5.35], [4.022, 4.861, 9.657], [1.077, 5.396, 6.65], [3.025, 10.304, 11.185], [9.558, 6.74, 7.882], [8.636, 4.002, 6.764], [8.033, 9.283, 9.998], [3.091, 6.064, 10.265], [3.071, 0.876, 6.056], [10.462, 2.067, 8.523], [7.303, 0.977, 13.794], [3.934, 9.125, 11.748], [7.683, 6.722, 9.778], [3.2, 3.138, 13.002], [0.399, 4.316, 10.505], [8.374, 2.966, 12.462], [0.244, 0.24, 12.651], [4.282, 1.953, 12.62], [1.106, 8.886, 6.067], [6.212, 5.733, 14.913], [4.436, 5.568, 5.668], [0.708, 10.421, 5.607], [0.632, 2.905, 9.754], [4.964, 9.688, 5.667], [10.241, 6.297, 6.462], [1.336, 2.779, 5.564], [7.19, 1.854, 12.463], [4.761, 7.798, 12.125], [7.349, 1.07, 11.009], [3.304, 3.689, 14.578], [8.599, 0.257, 10.321], [3.871, 6.504, 11.619], [9.642, 5.052, 9.869], [2.011, 4.146, 6.196], [9.298, 1.06, 9.097], [1.316, 8.785, 7.694], [4.153, 4.334, 8.148], [2.172, 7.871, 14.471], [5.995, 3.208, 6.139], [0.04, 7.7, 5.684], [4.352, 5.691, 7.289], [1.73, 5.253, 10.664], [9.746, 0.093, 11.43], [7.597, 3.036, 6.033], [9.241, 5.176, 5.795], [2.674, 10.009, 9.636], [9.836, 3.128, 13.112], [7.705, 7.926, 10.862], [9.753, 3.099, 7.505], [8.755, 7.739, 12.071], [5.626, 4.54, 5.274], [3.855, 8.33, 7.589], [4.02, 8.399, 5.959], [4.667, 7.1, 5.223], [5.421, 1.825, 5.535], [1.115, 1.322, 7.715], [3.856, 1.218, 11.201], [2.792, 3.655, 7.55], [5.012, 0.698, 7.885], [2.661, 8.774, 8.611], [3.067, 4.83, 5.154], [2.981, 5.258, 14.359], [8.626, 5.834, 8.85], [7.863, 8.468, 16.776], [2.174, 3.055, 18.48], [2.284, 2.179, 22.711], [2.243, 10.529, 15.444], [4.215, 10.089, 18.552], [4.274, 0.875, 13.777], [7.534, 8.577, 22.284], [2.282, 5.99, 21.189], [0.534, 8.578, 22.287], [0.534, 3.326, 22.286], [7.534, 7.104, 20.896], [0.47, 10.314, 17.145], [0.533, 9.828, 20.702], [9.752, 7.534, 15.114], [0.534, 1.855, 20.896], [5.785, 7.432, 22.71], [0.534, 4.578, 20.704], [6.336, 7.561, 15.574], [9.282, 9.871, 22.657], [7.477, 6.156, 17.071], [0.139, 2.563, 17.049], [0.118, 5.125, 16.912], [9.283, 2.179, 22.71], [8.809, 0.605, 19.019], [4.034, 8.576, 22.287], [7.533, 1.854, 20.896], [3.959, 3.928, 18.762], [5.783, 5.99, 21.188], [4.54, 4.907, 17.156], [2.068, 3.09, 15.488], [5.686, 5.908, 19.162], [7.456, 8.818, 14.311], [2.283, 7.43, 22.712], [9.397, 8.416, 18.765], [5.783, 0.741, 21.186], [9.284, 7.43, 22.712], [5.553, 8.556, 18.369], [2.72, 5.724, 19.02], [4.032, 4.576, 20.705], [0.857, 9.148, 18.663], [7.533, 9.827, 20.7], [0.92, 8.896, 15.427], [4.032, 9.826, 20.703], [2.218, 0.412, 19.001], [2.281, 9.872, 22.66], [2.283, 0.741, 21.187], [0.534, 7.104, 20.897], [9.284, 0.742, 21.185], [5.783, 2.181, 22.711], [5.783, 4.622, 22.662], [5.982, 0.531, 19.067], [9.302, 5.733, 19.008], [7.533, 3.326, 22.287], [4.034, 1.854, 20.897], [0.097, 1.699, 13.311], [4.033, 7.103, 20.9], [7.531, 4.577, 20.703], [2.28, 4.621, 22.663], [7.356, 4.826, 18.526], [9.284, 5.991, 21.187], [7.641, 9.497, 18.464], [0.82, 7.783, 17.155], [8.806, 3.273, 18.793], [1.794, 1.37, 17.106], [4.172, 6.92, 18.168], [9.283, 4.62, 22.66], [2.889, 8.507, 18.52], [7.368, 1.934, 18.176], [5.784, 9.872, 22.659], [0.147, 4.02, 18.595], [9.376, 7.01, 17.158], [4.034, 3.326, 22.288], [3.549, 6.884, 14.668], [9.856, 3.906, 14.49], [9.0, 8.289, 13.694], [2.107, 4.82, 12.584], [5.312, 1.203, 9.49], [4.321, 7.295, 16.218], [4.735, 3.258, 15.116], [5.861, 3.192, 18.986], [6.989, 10.383, 15.116], [7.08, 3.54, 16.848], [7.422, 0.515, 16.758], [1.735, 10.461, 12.135], [5.41, 9.682, 15.574], [4.007, 0.202, 15.334], [3.916, 0.945, 17.034], [0.418, 3.787, 15.8], [5.813, 4.377, 15.913], [6.187, 7.944, 11.424]]}, "run_times": ["melt and quench of 2 cells with the learned potential PET-MAD, 64 runs (162 atoms): 2,732 to 5,122 s each on 4 vCPUs (AMD EPYC, Intel Xeon).", "r²SCAN relaxation, 128 runs (162 atoms): 128 to 1,038 s each on 16 vCPUs (AMD EPYC, Intel Xeon).", "HSE06 single point, 4 runs (162 atoms): 562 to 957 s each on 16 vCPUs (AMD EPYC, Intel Xeon)."]}